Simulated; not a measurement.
{"formula": "Mg7Sn", "space_group": "I4/mmm", "property": "Bader charges", "method": {"name": "r²SCAN, with Bader's analysis of the density", "program": "our DFT code", "known_error": "In our tests on over 100 crystals, our DFT code's and VASP's mean charges of an element differed by 0.01 e in the median, and by about 0.3 e at most, in perchlorates, where our DFT code's match a calculation with all the electrons."}, "notes": ["Sites are numbered by element in the order of the structure's list, and are given only where an element's atoms differ by 0.05 e or more.", "A Bader charge is not an oxidation state: in a salt it's usually smaller, and in an alloy it also counts how the atoms share the space.", "Our own script averages the atoms' charges, and gives any maximum of the density on a bond between two like atoms of a non-metal or metalloid to those atoms.", "Electrons between the atoms, as in an electride, count as an atom's unless the density has a maximum there.", "The values leave out spin–orbit coupling."], "values": {"mean_charges_e": {"Mg": 0.49, "Sn": -3.4}, "charges_of_unlike_sites_e": {"Mg1": 1.12, "Mg2": 0.23, "Mg3": 0.45}, "mean_basin_volumes_Å3": {"Mg": 17.6, "Sn": 56.8}}, "structure": {"cell": {"a": 4.476, "c": 17.97}, "sites": [["Mg", "2a", 0, 0, 0], ["Mg", "4e", 0, 0, 0.2479], ["Mg", "8g", 0, 0.5, 0.1243], ["Sn", "2b", 0, 0, 0.5]], "relaxed_in": "r²SCAN", "starting_structure": "a calculated one from the Alexandria database"}, "ground_state": {"method": "r²SCAN", "program": "our DFT code", "energy_above_hull_meV_per_atom": 42, "magnetic_order": "none"}, "run_times": {"this_property": ["Our DFT code, r²SCAN single point with Bader charges (8 atoms, 512 k-points): 17 s on 4 vCPUs (AMD EPYC)."]}}